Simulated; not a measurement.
{"fragment": "CH3O", "formula": "CH3O", "covered_by": "Br*, 6 in the cell, or 5.3 a nm²", "face": "Mo(110)", "about": "Part of a network of reactions for the thermal atomic layer deposition of Mo on itself. The slab was cut from the crystal at rev-vdW-DF2's lattice (a = 3.149 Å), and is 6.7 Å thick, with its lowest 50% of atoms held. In rev-vdW-DF2's tests of this slab with Cl, CO and an adatom, a finer k-mesh than the energies' moved an energy of adsorption by up to 0.03 eV (1.5%), a wider cell (where the site was the same) by 0.02 eV (0.8%), and more held layers by 0.02 eV (0.9%), where the percentages are of those energies' mean size. ", "method": "Plane-wave PAW DFT in our DFT code. rev-vdW-DF2 made the structures and vibrations, from starts that learned potentials proposed, and r²SCAN+rVV10, optB88-vdW and RPBE are single points on those structures. optB88-vdW is close kin to rev-vdW-DF2, so their agreement shows little. RPBE has no dispersion, so it binds large fragments too weakly, to the slab and to each other. A star marks what is adsorbed. Energies are electronic, with no zero-point energy unless they say so. PET-MAD ran with D3 dispersion. The slab is Mo64, with its lowest 32 atoms held, in a cell of 1.12 nm² by 22.5 Å, with a dipole correction. Its k-mesh is 2×2 shifted for structures and 3×3 for energies, which are extrapolated from a Gaussian smearing of 0.2 eV. Each energy had a search for lower electronic states. rev-vdW-DF2's also tested for a magnet, and the other methods have spin only where it found one. In a bond or a structure the slab's atoms are marked (s) and the layer's (l), and z is from the slab's highest atom under the layer alone. Atoms count as bonded within 1.22 times the sum of their covalent radii plus 0.1 Å, and hollows of different stacking aren't told apart. Wavenumbers are with the slab held still, so by the reduced mass the stretch of a bond to one of its atoms is too low, by up to about half where that atom is much the lighter. The layer is held still too, so the stretch of a heavy atom's bond to one of its light atoms can be several times too low. The layer's copies are spectators, and whatever the equation names is added to them. Every structure has that same count, which stay whole on the slab but are arranged anew, and its energy is taken against the layer alone, as its own search arranged it, which needn't be the lowest way. What is added can squeeze the spectators into the rest of a small cell, which can cost more than on a wide face at this coverage. Only a metal atom that is added, bare or in a complex, may bond to spectators, and not if one of its ligands is their like. Any other bond to one counts as another species, and so as another step. Whether such a layer would form, or last at a process's temperature, isn't tested here.", "the_layer_alone_in_rev-vdW-DF2": {"copies_by_their_bonds": {"Br to 3 Mo": 6}}, "known_errors": ["Against 9 binding energies of H, O and small molecules on Ru, Rh and Ir, derived from measurements, the mean absolute error was 0.33 eV (29% of the mean size) in rev-vdW-DF2, 0.49 (43%) in r²SCAN+rVV10, 0.33 (29%) in optB88-vdW and 0.29 (25%) in RPBE. In rev-vdW-DF2, all of them were too strong. RPBE's error is mostly that of NH₃ and two alkanes, which it binds too weakly or not at all. In rev-vdW-DF2, 7 differences between them of over 0.2 eV (0.61 on average) were 25% off, and 100% had the right sign. So rev-vdW-DF2 missed our pass mark (0.2 eV and 25%, with differences under 50% off and 85% right in sign). Trends between faces are barely tested. No measured case had a halogen, a precursor or a large ligand, or was on Mo or a compound.", "That check is of clean faces. Among spectators only two values were checked, water's binding among O on Ru and CO's barrier to burning among O on Rh (with 0.44 of a layer, against the measured 0.5), and the mean absolute error was 0.18 eV (20% of the mean size) in rev-vdW-DF2, 0.33 (37%) in r²SCAN+rVV10, 0.18 (21%) in optB88-vdW and 0.27 (30%) in RPBE. These are too few for a pass.", "A lower arrangement may exist. A fragment that is no step's reactant has seldom had such a start.", "Of 161 random states and tops on covered faces, a search twice as long from another seed found one lower by over 0.1 eV for 29 (18%), by 1.12 eV at most, and only a higher one for 25. It found one for 1 of the 2 that had none.", "In 14 random cases with no spin in the narrower cells, VASP's r²SCAN+rVV10 gave the saddles' heights over their two ends within 0.008 eV of this program's on average (1.0% of their mean size), and 0.04 eV at worst."], "search": "The learned potential PET-MAD relaxed 72 starts, and then 32 changes to the lowest. Some were set aside, as it broke up (1 start). Another learned potential relaxed the lowest again. DFT relaxed 4 of the proposed structures.", "reaction": "CH4(g) + H2O(g) → CH3O* + 1.5 H2(g)", "its_energy_eV": {"covered": {"rev-vdW-DF2": -0.18, "r²SCAN+rVV10": -0.19, "optB88-vdW": -0.3, "RPBE": 0.83, "range": "1.13 eV, 301% of their mean size (0.12 eV without RPBE)", "signs": "differ, but only by RPBE's"}, "clean": {"rev-vdW-DF2": -0.54, "r²SCAN+rVV10": -0.57, "optB88-vdW": -0.63, "RPBE": 0.31}}, "rise_from_the_clean_face_eV": {"rev-vdW-DF2": 0.35, "r²SCAN+rVV10": 0.37, "optB88-vdW": 0.33, "RPBE": 0.52, "range": "0.19 eV, 48% of their mean size (0.04 eV without RPBE)", "signs": "agree"}, "in_rev-vdW-DF2": {"bonded": "O to 3 Mo", "bonded_on_the_clean_face": "O to 3 Mo", "bonds_to_the_slab_Å": {"O5–Mo(s)": [2.11, 2.21, 2.22]}, "own_bonds_Å": {"C1–H2": 1.1, "C1–H3": 1.1, "C1–H4": 1.1, "C1–O5": 1.44}, "bader_charge_e": -0.6, "bader_charges_e": {"C1": 0.45, "H2": 0.04, "H3": 0.03, "H4": 0.03, "O5": -1.14}, "work_function_eV": {"the_layer_alone": 4.43, "with_it": 4.11}, "wavenumbers_cm-1": "131 143 182 282 325 402 961 1126 1131 1404 1426 1427 2931 3015 3021", "to_the_nearest_spectators_Å": ["H2–Br(l) 3.09", "O5–Br(l) 3.18", "H4–Br(l) 3.34"], "structure_Å": "C1 0.00 0.00 2.81; H2 -1.02 -0.34 3.03; H3 0.73 -0.63 3.33; H4 0.12 1.05 3.11; O5 0.22 -0.11 1.39; Mo(s) 0.01 -1.84 0.03; Mo(s) -0.96 0.76 -0.12; Mo(s) 1.80 0.73 0.08; Br(l) -3.85 -1.16 2.10; Br(l) 3.33 -0.25 2.06; Br(l) -0.09 4.22 2.06"}, "run_times": ["a search for a fragment's layers with the learned potential PET-MAD (78 atoms): 1,186 s on 16 vCPUs (AMD EPYC).", "anneals by molecular dynamics, and relaxations with a learned potential, and not DFT (70 atoms): 137 s on one shared H100.", "relaxations with a learned potential, and not DFT, 2 runs (70 to 75 atoms): 1 s each on one shared H100.", "rev-vdW-DF2 relaxation of a slab in our DFT code, 9 runs (70 to 75 atoms): 35 to 177 s each on 16 vCPUs (AMD EPYC, Intel Xeon).", "rev-vdW-DF2 single point on a slab in our DFT code, with a search for lower electronic states, 3 runs (70 to 75 atoms): 38 to 581 s each on 16 vCPUs (AMD EPYC, Intel Xeon).", "a search for a fragment's poses with the learned potential PET-MAD (69 atoms): 102 s on 16 vCPUs (AMD EPYC).", "a search for a fragment's poses among spectators with the learned potential PET-MAD (75 atoms): 337 s on 16 vCPUs (AMD EPYC).", "r²SCAN+rVV10 single point on a slab in our DFT code, with a search for lower electronic states, 2 runs (70 to 75 atoms): 92 to 165 s each on 16 vCPUs (AMD EPYC).", "optB88-vdW single point on a slab in our DFT code, with a search for lower electronic states, 2 runs (70 to 75 atoms): 28 to 60 s each on 16 vCPUs (AMD EPYC).", "RPBE single point on a slab in our DFT code, with a search for lower electronic states, 2 runs (70 to 75 atoms): 28 to 46 s each on 16 vCPUs (AMD EPYC).", "rev-vdW-DF2 force constants of an adsorbate by finite differences in our DFT code (75 atoms): 357 s on 16 vCPUs (AMD EPYC)."]}